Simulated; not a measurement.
{"formula": "Cs3Pr2TbTe6", "space_group": "C2/m", "property": "orbital make-up of the electronic states", "method": {"name": "r²SCAN+rVV10, with Löwdin's projections of the states", "program": "our DFT code", "known_error": "In our tests on 61 crystals, our DFT code and VASP agreed within 0.05 eV on a centre and 1 point on a share nine times in ten, but another choice of orbitals often changes a share by 10 to 60% of itself, and typically moves a centre by 0.1 eV, or by 0.3 for an early metal's d and 0.7 for a metal's p."}, "notes": ["Our DFT code projects the states on free atoms' orbitals, made orthogonal by Löwdin's method, and our own script averages over energy, so counts and shares are approximate.", "A shell's centre is the mean energy of the middle 80% of its filled states, over all its element's atoms, and its marks are the means around their 10% and 90% points. Its count includes its share of the bonds, so a formally empty shell has one too.", "Energies are from the valence-band top, and states are counted down to −17 eV. A shell may have gaps between its marks, so its centre is a mean and needn't be a level. Weight in a distant band can pull a mark far out, and the centre too.", "The shares of the highest filled and the lowest empty state are means over any states that are degenerate with them. Those within 0.3 eV can differ, since a flatter band nearby can outweigh that state.", "The rest of the states lies in shells that aren't named, such as most elements' outer s, or in no orbital, as between the atoms. Most metals' empty p shells aren't projected on, so their neighbours' counts and shares take in part of that weight.", "The empty d shell of Cs isn't projected on, so the other atoms' shares take in part of that weight.", "The d shells of Pr and Tb are wide enough to take in part of the neighbours' states, so their weight in the filled states can be too high.", "These states are calculated without spin–orbit coupling, which would split Cs 5p and Te 5p.", "The remaining notes are on the crystal's structure and ground state.", "Pr and Tb are calculated as trivalent, with their 4f electrons held in the core, so those moments and levels are left out. Their PAW files are pslibrary's, regenerated with an added f projector that was set by agreement with VASP.", "The gap in r²SCAN+rVV10 is typically 20 to 30% too narrow, by our tests.", "With spin–orbit coupling a gap in r²SCAN+rVV10 is usually too narrow, so it needn't be nearer the real one than the gap without.", "The ground state's values with spin–orbit coupling are our DFT code's without it, plus the changes that VASP finds in r²SCAN, since our DFT code can't add it with our PAW files that hold 4f electrons in the core."], "caution": "The crystal's structure or ground state is in some doubt; see the notes after the results.", "structure": {"cell": {"a": 7.98, "b": 13.823, "c": 9.267, "beta": 106.69}, "sites": [["Cs", "2a", 0, 0, 0], ["Cs", "4g", 0, 0.3302, 0], ["Pr", "4h", 0, 0.1663, 0.5], ["Tb", "2d", 0, 0.5, 0.5], ["Te", "4i", 0.2411, 0, 0.6973], ["Te", "8j", 0.2276, 0.3376, 0.6958]], "relaxed_in": "r²SCAN+rVV10", "starting_structure": "a calculated one from the Alexandria database"}, "values": {"filled_shells": {"Cs 5p": {"electrons_per_atom": 6.0, "centre_eV": -8.56, "lower_mark_eV": -9.0, "upper_mark_eV": -8.4}, "Pr 5d": {"electrons_per_atom": 1.8, "centre_eV": null, "lower_mark_eV": null, "upper_mark_eV": -1.1}, "Tb 5d": {"electrons_per_atom": 1.8, "centre_eV": null, "lower_mark_eV": null, "upper_mark_eV": -1.1}, "Te 5s": {"electrons_per_atom": 1.7, "centre_eV": -10.04, "lower_mark_eV": -10.3, "upper_mark_eV": -9.1}, "Te 5p": {"electrons_per_atom": 4.8, "centre_eV": -1.48, "lower_mark_eV": -2.5, "upper_mark_eV": -0.6}}, "shares_within_0.3_eV_of_the_valence_band_top_percent": {"Te 5p": 94, "Pr 5d": 3, "Tb 5d": 1, "the rest": 2}, "shares_within_0.3_eV_of_the_conduction_band_bottom_percent": {"Pr 5d": 55, "Tb 5d": 19, "Te 5p": 7, "the rest": 19}, "shares_of_the_highest_filled_state_percent": {"Te 5p": 98, "the rest": 1}, "shares_of_the_lowest_empty_state_percent": {"Pr 5d": 54, "Tb 5d": 19, "Te 5p": 5, "the rest": 22}}, "ground_state": {"method": "r²SCAN+rVV10", "program": "our DFT code", "energy_above_hull_meV_per_atom": 3, "magnetic_order_without_4f_moments": "none"}, "notes_on_the_results": {"notes": ["Part of Pr 5d lies far down, among the s bands, which pull its lower mark down to −7.9 eV, and can pull its centre too, which comes out at −2.11 eV, so neither is given as a value.", "Part of Tb 5d lies far down, among the s bands, which pull its lower mark down to −8.3 eV, and can pull its centre too, which comes out at −2.19 eV, so neither is given as a value.", "The highest energy at which Cs 5p holds most of the states is −8.17 eV, and the next band begins 5.10 eV above that.", "The remaining notes are on the crystal's structure and ground state.", "The ground state's band edges weren't searched for again with spin–orbit coupling, so its gap with that may be too wide."]}, "run_times": {"this_property": ["Our DFT code, r²SCAN+rVV10 single point with density of states (12 atoms, 48 k-points, 567-point k-mesh for the density of states): 79 s on 16 vCPUs (Intel Xeon)."]}}